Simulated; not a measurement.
{"formula": "CaTcF6", "space_group": "P312", "property": "relaxed structure and formation energy", "method": {"name": "r²SCAN", "program": "dft", "known_error": "On oxides and halides in our tests, it missed measured formation enthalpies by 0.07 eV per atom and volumes by 1% on average. Its competing phases and elements may have used any of our builds. Put on one zero, their energies agreed within 0.13 meV per atom in nine of ten, but about one magnetic run in fifty ended in another state."}, "notes": ["A learned potential took the relaxation's first steps, and DFT finished it. No distortion of lower symmetry was looked for, except any that an order of spins or orbitals brings, so the crystal may be unstable against one.", "The hull is built from a list of measured and predicted phases of these elements, in the same method. Most of those were relaxed by a learned potential and then loosely by DFT, which in a few left the potential's cell as it was.", "In our tests the cohesive energies of 22 transition metals missed by 0.4 eV per atom on average, and a compound carries its elements' errors in proportion.", "The density takes Tc's mass number as 98.", "The formation energy is relative to fcc Ca, hcp Tc and F₂ molecules.", "Technetium has no stable isotope, so this crystal is radioactive.", "Its gap is called direct or indirect in the zone of the magnetic cell, which is twice as large as the crystal's primitive cell and folds its bands.", "r²SCAN can choose the wrong magnetic order, or give one to a crystal that really has none."], "caution": "Some of these results are doubtful; see the notes after them.", "structure": {"cell": {"a": 5.188, "c": 5.057}, "sites": [["Ca", "1a", 0, 0, 0], ["Tc", "1d", "1/3", "2/3", 0.5], ["F", "6l", 0.0349, 0.3623, 0.2727]], "relaxed_in": "r²SCAN", "before_relaxation": {"source": "a calculated one from the Alexandria database", "space_group": "P312", "cell": {"a": 5.307, "c": 5.08}, "sites": [["Ca", "1a", 0, 0, 0], ["Tc", "1d", "1/3", "2/3", 0.5], ["F", "6l", 0.0391, 0.3635, 0.2707]]}}, "values": {"formation_energy_eV_per_atom": -3.15, "energy_above_hull_meV_per_atom": 6, "cohesive_energy_eV_per_atom": 4.85, "band_gap_eV": 2.9, "gap_is_direct": true, "least_direct_gap_eV": 2.9, "density_g_per_cm3": 3.55, "volume_Å3_per_atom": 14.73, "magnetic_order": "antiferromagnetic", "kind_of_order_is_decided_in_this_method": true, "net_moment_μB_per_formula_unit": 0.0, "dimensions_of_bonding": 3, "is_polar": false, "nearest_neighbours_Å": {"Tc–F": 1.94, "Ca–F": 2.26}, "neighbours": {"Ca": "6 F at 2.26 Å [CaF₆ octahedron, angles 87 to 99°]", "Tc": "6 F at 1.94 Å [TcF₆ octahedron]", "F": "1 Tc at 1.94 Å and 1 Ca at 2.26 Å"}, "shortest_distances_of_other_pairs_Å": {"Ca–Tc": 3.92}, "lowest_mixture_of_other_formulas": [{"formula": "TcF4", "space_group": "Fdd2", "share_of_atoms": 0.625, "formation_energy_eV_per_atom": -2.376, "structure_is_from": "our own calculations"}, {"formula": "CaF2", "space_group": "Fm-3m", "share_of_atoms": 0.375, "formation_energy_eV_per_atom": -4.245, "structure_is_from": "the Materials Project"}], "energy_above_that_mixture_meV_per_atom": -73}, "notes_on_the_results": {"notes": ["The lowest orders that were compared lie within 1 meV per magnetic atom of each other, so in this method the crystal would order only below about 10 K, if at all, unless other pairs of spins couple more strongly.", "Through its 6 F, Ca shares corners with 6 Tc. Through its 6 F, Tc shares corners with 6 Ca.", "The crystal lies 6 meV per atom above another structure of this formula, one built by analogy with a form of CaMnF₆, in space group R-3. That structure has a formation energy of −3.155 eV per atom and 16.1 Å³ per atom, and is listed with 8 atoms in its primitive cell. On its own mesh of k-points, that structure's gap is 2.8 eV in r²SCAN (a full calculation may find another magnetic order, and a gap that differs by about 1 eV).", "Without a U, the gap in r²SCAN of a compound with moments on an open d shell can be several times too narrow."]}, "run_times": {"relaxation_and_ground_state": ["The learned potential PET-MAD, first guess at the structure, which DFT may not use (8 atoms): 10 s on 4 vCPUs (Intel Xeon).", "r²SCAN single point, 7 runs: from 6 s (8 atoms, 4×4×4 k-mesh, light settings) to 28 s (8 atoms, 392 k-points, spin-polarised) on 4 vCPUs (Intel Xeon), summing to 1.8 min.", "r²SCAN single point, 2 runs (spin-polarised): 10 s (32 atoms, 16 k-points, light settings) and 14 s (16 atoms, 196 k-points) on 16 vCPUs (Intel Xeon).", "r²SCAN relaxation (8 atoms, 96 k-points, spin-polarised, 5 steps): 12 s on 4 vCPUs (Intel Xeon).", "r²SCAN single point with band energies, 2 runs (16 atoms, 196 k-points, spin-polarised): 24 s (bands at 37 k-points) and 42 s (bands at 13 k-points) on 16 vCPUs (Intel Xeon).", "Together these used 33 vCPU-minutes."]}}